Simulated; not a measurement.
{"formula": "LaMgMnSnO6", "space_group": "Pc", "property": "magnetic ground state among collinear orders", "method": {"name": "r²SCAN+U (U = 1.7 eV on Mn)", "program": "dft", "known_error": "On oxides and halides with a U in our tests, it told rightly whether a magnet has a net moment or is an antiferromagnet in 158 of 184, missed measured ordered moments by 0.3 μB on average, and gave an order to 10 of 11 that really have none. Its competing phases and elements may have used one too. Put on one zero, their energies agreed within 0.13 meV per atom in nine of ten, but about one magnetic run in fifty ended in another state."}, "notes": ["The moments are spins alone, and a site's is that within a sphere whose radius is about 0.4 of its atom's shortest bond.", "A label such as O4 counts that element's sites, in the structure's order.", "The values with spin–orbit coupling rest on a further run, with no atom moved and the spins started along c. All the others leave it out.", "In our tests on oxides, the gap in r²SCAN with a U missed measured ones by 0.5 eV on average, and was about as often too wide as too narrow."], "caution": "Some of these results are doubtful; see the notes after them.", "values": {"magnetic_order": "antiferromagnetic", "kind_of_order_is_decided_in_this_method": true, "net_moment_μB_per_formula_unit": 0.0, "site_moments_μB": {"Mn": [3.29, -3.29], "O4": [0.04, -0.04], "O5": [0.05, -0.05]}, "with_spin_orbit": {"sizes_of_spin_moments_μB": {"Mn": 3.29}}, "without_it_on_the_same_k_points": {"sizes_of_spin_moments_μB": {"Mn": 3.29}}, "list_of_orders": [{"order": "spins opposed in all of the Mn–Mn pairs at 5.31 Å, none at 5.49 Å and none at 5.53 Å", "energy_meV_per_magnetic_atom": -1.4}, {"order": "the ground state's order (spins opposed in none of the Mn–Mn pairs at 5.31 Å, none at 5.49 Å and all at 5.53 Å)", "energy_meV_per_magnetic_atom": -1.3}, {"order": "spins opposed in none of the Mn–Mn pairs at 5.31 Å, all at 5.49 Å and half at 5.53 Å", "energy_meV_per_magnetic_atom": -1.0}, {"order": "spins opposed in all of the Mn–Mn pairs at 5.31 Å, all at 5.49 Å and half at 5.53 Å", "energy_meV_per_magnetic_atom": -0.7}, {"order": "parallel spins", "energy_meV_per_magnetic_atom": 0}]}, "structure": {"cell": {"a": 5.31, "b": 5.493, "c": 9.609, "beta": 121.31}, "sites": [["Mg", "2a", 0, 0.1896, 0], ["La", "2a", 0.4451, 0.289, 0.4916], ["Mn", "2a", 0.2043, 0.2499, 0.7429], ["Sn", "2a", 0.7152, 0.2496, 0.2429], ["O", "2a", 0.0621, 0.0136, 0.308], ["O", "2a", 0.3404, 0.458, 0.1854], ["O", "2a", 0.4063, 0.0249, 0.6757], ["O", "2a", 0.6342, 0.2848, 1.0127], ["O", "2a", 0.8585, 0.1894, 0.4822], ["O", "2a", 0.9869, 0.4414, 0.8184]], "relaxed_in": "r²SCAN+U (U = 1.7 eV on Mn)", "starting_structure": "a guess, made by putting other elements into a known structure and scaling its cell"}, "ground_state": {"method": "r²SCAN+U", "program": "dft", "energy_above_hull_meV_per_atom": 127}, "notes_on_the_results": {"notes": ["By their coarse meshes of k-points, the list's energies can be several meV off.", "Spins are parallel out to 5.49 Å, and opposed in all of the Mn–Mn pairs at 5.53 Å and in all at 5.68 Å. The spins form alternating (001) layers, 4.1 Å apart.", "This is the lowest state found from 12 collinear starts. The list's distances and energies, per Mn, are from rougher runs with fewer k-points, on the structure relaxed from parallel spins. With the full k-points, and relaxed only where that promised a gain, this state lies 1.3 meV per Mn below parallel spins. Relaxing this order promised next to no gain, so its structure is the one to which the parallel start relaxed. The order that is lowest in the list has no final run to set against this one, so the pattern of the opposed spins is in doubt. The list leaves out further states, from −0.6 up.", "The electrons with a U may settle in several states, and this is the lowest that a search found in this cell."]}}